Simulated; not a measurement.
{"formula": "Cu6Au5Ge", "space_group": "Immm", "property": "electric field gradients and quadrupole couplings", "method": {"name": "r²SCAN", "program": "dft", "known_error": "In our tests on 74 crystals, 83 quadrupole couplings of various elements lay typically 10% from the measured ones, and within 25% four times in five, though small ones can be far off."}, "notes": ["Spin–orbit coupling is left out, which can move the gradients at and beside Au. In our tests it moved some heavy elements' by next to nothing, and Bi's in Bi₂Se₃ by over half."], "caution": "Some of these results are doubtful; see the notes after them.", "values": {"sites": null}, "structure": {"cell": {"a": 4.363, "b": 6.048, "c": 13.078}, "sites": [["Cu", "4g", 0, 0.2787, 0], ["Cu", "8l", 0, 0.234, 0.3412], ["Au", "2b", 0, 0.5, 0.5], ["Au", "4i", 0, 0, 0.1615], ["Au", "4j", 0.5, 0, 0.3181], ["Ge", "2c", 0.5, 0.5, 0]], "relaxed_in": "r²SCAN", "starting_structure": "a calculated one from the Alexandria database"}, "ground_state": {"method": "r²SCAN", "program": "dft", "energy_above_hull_meV_per_atom": 34, "magnetic_order": "none"}, "notes_on_the_results": {"notes": ["The gradients are for atoms at rest. Vzz is the tensor's principal value of largest size, in 10²¹ V/m², and η its asymmetry. C_Q is the size of eQVzz/h, for ¹⁹⁷Au, which has spin 3/2 and Q = +547 mb (Stone, IAEA, INDC(NDS)-0833, 2021). A site's number counts its element's sites in the structure's order. None is given as a value, since a gradient at Au didn't settle.", "At Au1, Vzz = −4.29 along c and η = 0.89, so ¹⁹⁷Au has C_Q = 56.8 MHz and its NQR line at 31.9 MHz. A coarser mesh of k-points changes it by 13%.", "The gradient at Au2 didn't settle, since its Vzz of about +1.16 changes by 0.43 on a coarser mesh of k-points.", "At Au3, Vzz = +3.05 along c and η = 0.38, so ¹⁹⁷Au has C_Q = 40.3 MHz and its NQR line at 20.6 MHz. A coarser mesh of k-points changes it by 16%.", "By Löwdin's projections, Au1's d orbitals hold 9.75 electrons, and dxy + dx²−y² − (dxz + dyz)/2 − dz² is −0.01, with z along the axis of Vzz; Au3's d orbitals hold 9.76 electrons, and dxy + dx²−y² − (dxz + dyz)/2 − dz² is 0.00, with z along the axis of Vzz. These counts move charge from anions to cations, so they compare only between sites with like neighbours, and to about 0.03 electron. A positive imbalance makes Vzz more positive, but uneven p orbitals, which aren't counted, often outweigh it.", "Vzz at other sites: Cu1 +1.90, Cu2 +2.03, Ge +1.06.", "At another element's site that isn't called unsure, a coarser mesh of k-points may change the gradient by up to a quarter, or by 0.04 × 10²¹ V/m² where it is small."]}, "run_times": {"this_property": ["r²SCAN single point with electric field gradients, 2 runs (12 atoms, 800 eV cutoff): 41 s (1,125 k-points) and 48 s (540 k-points) on 16 vCPUs.", "r²SCAN single point (12 atoms, 480 k-points): 96 s on 4 vCPUs (Intel Xeon).", "Together these used 30 vCPU-minutes."]}}